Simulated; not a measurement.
{"formula": "Ca3InGa", "space_group": "Cmcm", "property": "electric field gradients and quadrupole couplings", "method": {"name": "r²SCAN", "program": "dft", "known_error": "In our tests on 74 crystals, 83 quadrupole couplings of various elements lay typically 10% from the measured ones, and within 25% four times in five, though small ones can be far off."}, "notes": ["The gradients are for atoms at rest. Vzz is the tensor's principal value of largest size. A coupling is the size of eQVzz/h, for the isotope's tabulated quadrupole moment Q (Stone, IAEA, INDC(NDS)-0833, 2021). A site's number counts its element's sites in the structure's order.", "Spin–orbit coupling is left out, which can move the gradients at and beside In. In our tests it moved some heavy elements' by next to nothing, and Bi's in Bi₂Se₃ by over half."], "caution": "Some of these results are doubtful; see the notes after them.", "structure": {"cell": {"a": 5.318, "b": 21.026, "c": 5.306}, "sites": [["Ca", "4c", 0, 0.0734, 0.25], ["Ca", "4c", 0, 0.2501, 0.25], ["Ca", "4c", 0, 0.4272, 0.25], ["In", "4c", 0, 0.6585, 0.25], ["Ga", "4c", 0, 0.8431, 0.25]], "relaxed_in": "r²SCAN", "starting_structure": "a calculated one from the Alexandria database"}, "values": {"sites": {"Ca1": {"Vzz_1e21_V_per_m2": -0.28, "asymmetry": 0.51, "isotope": "43Ca", "quadrupole_coupling_size_MHz": 0.28, "highest_NQR_line_MHz": 0.058}, "Ca2": {"Vzz_1e21_V_per_m2": -0.15, "asymmetry": 0.28, "isotope": "43Ca", "quadrupole_coupling_size_MHz": 0.15, "highest_NQR_line_MHz": 0.032}, "Ca3": {"Vzz_1e21_V_per_m2": -0.31, "asymmetry": 0.42, "isotope": "43Ca", "quadrupole_coupling_size_MHz": 0.307, "highest_NQR_line_MHz": 0.065}, "In": {"Vzz_1e21_V_per_m2": -1.67, "asymmetry": 0.03, "isotope": "115In", "quadrupole_coupling_size_MHz": 31.2, "highest_NQR_line_MHz": 5.2}, "Ga": {"Vzz_1e21_V_per_m2": -1.28, "asymmetry": 0.04, "Vzz_axis": "along b", "isotope": "69Ga", "quadrupole_coupling_size_MHz": 5.29, "highest_NQR_line_MHz": 2.64}}}, "ground_state": {"method": "r²SCAN", "program": "dft", "energy_above_hull_meV_per_atom": 74, "magnetic_order": "none"}, "notes_on_the_results": {"notes": ["By Löwdin's projections, Ga's p orbital along the axis of Vzz holds 0.91 electrons, and the two across it 0.77 each on average. These counts move charge from anions to cations, so they compare only between sites with like neighbours, and to about 0.03 electron. In our tests an imbalance of under 0.2 electron followed the gradient poorly.", "At Ca1, Ca2, Ca3 and In, a coarser mesh of k-points may change the gradient by up to a quarter, or by 0.04 × 10²¹ V/m² where it is small."]}, "run_times": {"this_property": ["r²SCAN single point with electric field gradients, 2 runs (10 atoms): 15 s (630 k-points) and 22 s (1,440 k-points) on 16 vCPUs (AMD EPYC).", "r²SCAN single point (10 atoms, 320 k-points): 36 s on 4 vCPUs (AMD EPYC).", "Together these used 12 vCPU-minutes."]}}